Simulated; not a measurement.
{"title": "Selective deposition: HfCp(NMe₂)₃ [(cyclopentadienyl)tris(dimethylamido)hafnium] on a layer of the inhibitor SiMe₂(nOct)(NMe₂) [(dimethylamino)dimethyl(octyl)silane] on bare Cu(111)", "layer": {"each_molecule_binds_by": "SiMe₂(nOct)(NMe₂) → SiC₁₂H₂₈N* + ½ H₂", "molecules_in_the_full_cell": 2, "molecules_per_nm2": 1.3, "note": "The layer is taken as given here, whether or not it would form and last at a process's temperature."}, "notation": "A star marks what is bound to the surface, and an inhibitor's group is written as its formula in square brackets.", "series": [{"series": "Selective deposition: HfCp(NMe₂)₃ [(cyclopentadienyl)tris(dimethylamido)hafnium] on a layer of SiMe₂(nOct)(NMe₂) [(dimethylamino)dimethyl(octyl)silane] on each surface", "what_changes": "the surface"}, {"series": "Selective deposition: each precursor on a layer of SiMe₂(nOct)(NMe₂) [(dimethylamino)dimethyl(octyl)silane] on bare Cu(111)", "what_changes": "the precursor"}, {"series": "Selective deposition: HfCp(NMe₂)₃ [(cyclopentadienyl)tris(dimethylamido)hafnium] on a layer of each inhibitor on bare Cu(111)", "what_changes": "the inhibitor"}], "method": {"slab": "The slab was cut from the bulk crystal, with 4 atomic layers. The lowest 2 are held at the bulk's places. Its pattern was then repeated in a wider cell. Learned potentials proposed the layer's packing. For this record DFT relaxed all but the 54 held atoms of the slab's 192 (Cu₁₀₈Si₂C₂₄H₅₆N₂), in a periodic cell of 13.08 by 13.08 Å at 120° (1.48 nm²) that is 30 Å high. Those atoms and that height are the full layer's.", "dft": "Plane-wave PAW DFT, with a cutoff of 510 eV (around which the plane waves fade out), a 2×2 mesh of k-points shifted from Γ by 0.5 and 0.5 of a step, Gaussian smearing of 0.2 eV and a dipole correction. Each gas is one molecule in a box, at the same cutoff. Structures were converged on r²SCAN+rVV10's own forces, to 0.05 eV/Å, or at worst 0.1, unless a doubt says otherwise, by our optimiser, in which a learned potential only chooses the next point. Each energy is then a single point with a search for lower electronic states, magnetic ones included. The values in optB88-vdW and rev-vdW-DF2 are such single points on r²SCAN+rVV10's structures, and not those methods' own minima or saddles.", "search": "The structures were proposed by the potential PET-MAD (PET-MAD-S 1.6, learned from r²SCAN without spin), with D3(BJ) added. For binding, the whole precursor was dropped on the layer from up to 28 starts, and the lowest were briefly annealed with the layer. A reaction's own start counts as bound too, unless the potential's way in to it has a hump that would hinder it. A lower start behind such a hump is noted, or listed as a reaction if it binds by over 1.8 eV. Each search's energies count from the lowest, in DFT, of a few forms of the layer alone, among them any lower one that it had itself made. These reactions were searched, unless a note says otherwise: the sort that is fastest on the clean face and up to two others, at the roomiest places that the layer leaves, and the likeliest of a few sorts of attack on the inhibitor. For each, the precursor was lowered into the layer from up to 28 starts, held with its bonds half made, and annealed. The lowest structures were climbed to saddles, or scanned along those bonds. Where the top was low, the precursor was also drawn back out by stages, to look for a higher point on its way in. DFT then converged the best path's top and its products, but didn't follow the path between them. A saddle has a negative curvature in DFT along the reacting bonds, and may have soft unstable motions besides. Where none was reached, the top is a structure that springs held, without the springs' energy, which can lie above or below the true saddle. Where the way in has a top too, the values are for the one whose free energy at 500 K is estimated to be higher, and each rate takes whichever is higher by its own method and temperature. A second learned potential also annealed some of the best structures, and its structure is used where DFT found that clearly lower. A lower pose or path, or another reaction altogether, may exist.", "states": "All of these are r²SCAN+rVV10's, unless a key names another method. An atom's number is its place in the cell, and a bonded neighbour is any atom within about 1.3 times the sum of the covalent radii, which at a saddle can be a mere contact. Energies count from the surface before the step, with any arriving gas far away. Atoms' moments are Hirshfeld's. The dipole is the whole cell's, and is positive where its positive end is on top. The room above a site is the mean distance to the inhibitors' nearest heavy atom from points 1.5, 3 and 4.5 Å above it, each counted up to 6 Å. Positions are those of the precursor and the atoms that hold it, with the vacuum along +z.", "rates": "Rates are by transition-state theory, from each named method's energies on r²SCAN+rVV10's structures, with a value for each temperature. The spread is the range of the methods' logarithms. rev-vdW-DF2 and optB88-vdW are close kin, so their agreement shows little. Gases are ideal, with their translation, rigid rotation, symmetry number and spin. Estimated vibrations come from a rule of ours, which turns a gas's rigid motions into soft vibrations and is fitted to calculated ones, so their prefactors are only typical ones. On 919 calculated states, most of them outside that fit, it misses the free energy's thermal part by 12% on average (about 13-fold in a rate at 280 °C), and by far more with bulky ligands, so it's shifted to match a like calculated state where there is one. For a bulky precursor that is bonded or reacting on an insulator's layer, that shift instead comes from fits of ours to how tightly its structure is held, made on about 4,000 calculated states. With each face left out in turn, they miss those states' thermal part by 5% on average (about threefold in a rate at 250 °C). They're less sure in the most crowded states, and at a top that is no saddle. On a conductor's layer the same fits are used, and are less sure, since they were made on insulators. They're corrected there by half of their mean miss on the clean face, for that precursor or else for others. Every site is taken to cover 0.2 nm², to match the calculated one, to ignore its neighbours and to trap each molecule that strikes it while it's empty. Desorption follows from that by detailed balance. “At once” marks a constant over kT/h, about 10¹³ s⁻¹, where this theory fails and no spread is given. A reaction's rate is how fast an unreacted site is converted for good, if that were its only reaction. A product can fall back until its by-product leaves, or until a further step uses it up, which is assumed to take a second. Only the time that a site spends unreacted is counted, so a rate can exceed that step's. An H atom that splits off an arriving molecule on a metal is assumed not to return. The rate includes the wait for a molecule, so it can't exceed the collisions, and methods that all reach that limit may still differ on the barrier. Tunnelling, other conformers and a weakly bound molecule's free gliding are left out, so the spread isn't the whole error. These are single steps on an ideal face, and not rates of growth."}, "known_errors": ["This method's transition states missed our check against measurements: r²SCAN+rVV10 put 18 of 19, mostly of small molecules on silicon and metals, lower against the gas than experiments do, and was off by 0.38 eV on average (76% of their mean size, or 3.7 decades in a rate at 250 °C), and rev-vdW-DF2 by 0.30 eV (59%). A second check judged r²SCAN+rVV10's mean errors by pass marks that we fixed beforehand. Its measurements are mostly of small molecules, and its desorptions mostly of weakly bound ones, near 200 K. The 55 free-energy barriers to desorption from metals were 22% off, mostly too high, which passes, but is no better than guessing one value for all (rev-vdW-DF2 was 30% off, mostly too low, and misses). Without Au and Ag r²SCAN+rVV10's error is 32%, which would miss. The 31 on bare oxides and graphite were 18% off, which passes (rev-vdW-DF2 was 29% off, and misses). The 20 prefactors of desorption were 1.5 decades off, mostly too high, which only just passes, but is no better than guessing one value for all. The 16 free-energy barriers to a first reaction on metals were 26% off, mostly too low, which misses (rev-vdW-DF2 was 26% off, mostly too low, and misses). The 14 free-energy barriers to a layer's decomposition on metals were 51% off, mostly too high, which misses, and is no better than guessing one value for all (rev-vdW-DF2 was 50% off, and misses). The worst was four times too high, in a perfect layer that left its fragments no free site, and 3 more layers gave no value. The 10 chances that a precursor reacts at a collision were 4.2 decades off, too high in 8, which misses, and is no better than guessing one value for all (rev-vdW-DF2 was 4.0 decades off, too high in 8, and misses). About half of those references are our estimates from the dose that saturates a face, whereas the calculation is for its best site. The 12 chances that H₂ or CH₄ reacts at a collision with a metal were 1.6 decades off, too high in 12, which passes (rev-vdW-DF2 was 1.0 decades off, too high in 10, and passes). The 43 full layers' densities were 27% off, which misses. On metals the outcome was right for 42 of 43 molecules that react on heating, and 18 of 27 that leave whole, which misses. Another 5 of its slowest cases hadn't ended. No rate was checked for a precursor of Mo, Ru or Hf, on a native oxide, or for any precursor on a layer.", "The layer is one packing in a small periodic cell, on an ideal slab, and a missing molecule repeats in every cell. A real layer has a range of gaps, and boundaries and dirt, and can spread aside to make room. A co-reactant can also change it, as by hydrolysing a silane's remaining ligands. So these numbers don't say whether a real film grows. No barrier in a layer has been checked against a measurement.", "Forty cases on layers were searched again, from another seed and with twice the effort. In r²SCAN+rVV10, 76 bound states moved by 0.06 eV on average (5% of the binding), and three were lower by 0.2 to 0.9 eV. 126 reactions' tops moved by 0.15 eV (13% of their mean distance from the gas's level): 12 were lower by 0.2 to 1.3 eV, and 14 higher by 0.2 to 1.0. So the fastest rate at 250 °C moved over a hundredfold on 17 of 75 faces. Both searches share their potentials and their rules for sites, and can miss the same path.", "Outside the rates, energies are electronic ones, extrapolated to no smearing, with no zero-point, thermal or entropy terms and no spin–orbit coupling. They hold for this slab and coverage, and the slab's size wasn't varied for this case.", "These are calculated steps on ideal slabs, and no forecast of whether or where a film grows, even where the methods agree. A rule that we built on such steps called 22 of 50 published cases of selective deposition rightly (44%), where always saying “no selectivity” gets 25."], "on_the_full_layer": {"the_layer_alone": {"room_above_the_roomiest_site_Å": 2.4, "work_function_eV": 3.48, "dipole_e_Å": 1.21}, "binding": {"value": {"quantity": "adsorption energy of the whole precursor, which is negative where it binds", "eV": {"r²SCAN+rVV10": -0.77, "optB88-vdW": -1.0, "rev-vdW-DF2": -0.68}, "agreement": "The slab's 3 methods with dispersion agree on the sign, and span 0.32 eV, or 42% of r²SCAN+rVV10's value."}, "held_by": "no bond or hydrogen bond, going by distances", "shortest_distances_Å": {"its Hf to an inhibitor's H": 3.36}, "height_of_its_Hf_above_the_undisturbed_layer's_highest_heavy_atom_Å": 1.8, "bader_charge_of_the_bound_molecule_e": 0.01}, "reactions": [{"sort": "scission of one of its C–H bonds", "equation": "HfCp(NMe₂)₃ → C₁₁H₂₂HfN₃* + H*, by C–H scission", "outcome": "DFT converged a saddle, which in the learned potential leads from the whole precursor to the products.", "doubts": ["Some of these results are doubtful; see the notes after them."], "values": [{"quantity": "energy of the saddle, from the layer and the gas apart", "eV": {"r²SCAN+rVV10": 0.67, "optB88-vdW": 0.48, "rev-vdW-DF2": 0.82}, "agreement": "The slab's 3 methods with dispersion agree on the sign, and span 0.34 eV, or 51% of r²SCAN+rVV10's value."}, {"quantity": "barrier, from the bound precursor to the saddle", "eV": {"r²SCAN+rVV10": 1.44, "optB88-vdW": 1.48, "rev-vdW-DF2": 1.5}, "agreement": "The slab's 3 methods with dispersion span 0.06 eV, or 4% of r²SCAN+rVV10's value."}, {"quantity": "that top less the same reaction's on the clean face, each from its own reactants apart, in its own cell and at its own best site, which needn't be the same one", "eV": {"r²SCAN+rVV10": 1.32, "optB88-vdW": 1.01, "rev-vdW-DF2": 1.16}, "agreement": "The slab's 3 methods with dispersion agree on the sign, and span 0.31 eV, or 23% of r²SCAN+rVV10's value."}, {"quantity": "reaction energy with all the products on the surface, from the layer and the gas apart", "eV": {"r²SCAN+rVV10": 0.43, "optB88-vdW": 0.18, "rev-vdW-DF2": 0.56}, "agreement": "The slab's 3 methods with dispersion agree on the sign, and span 0.38 eV, or 88% of r²SCAN+rVV10's value."}], "states": [{"state": "the reaction's top", "energy_eV": 0.67, "lengths_Å": {"C215–H219": 1.99, "H219–Cu84": 1.75, "C215–Cu84": 3.44}, "height_of_its_Hf_above_the_undisturbed_layer's_highest_heavy_atom_Å": -0.6, "bonded_neighbours_Å": {"Cu84": "H219 1.75, 9 Cu at 2.48 to 2.57", "C215": "H220 1.08, H221 1.09, N214 1.33", "H219": "Cu84 1.75, Cu83 1.81"}, "bader_charges_e": {"Cu84": 0.05, "C215": 0.56, "H219": -0.26}, "work_function_eV": 2.57, "dipole_e_Å": 1.97}, {"state": "the products on the surface", "energy_eV": 0.43, "lengths_Å": {"C215–H219": 3.9, "H219–Cu84": 1.72, "C215–Cu84": 4.44}, "height_of_its_Hf_above_the_undisturbed_layer's_highest_heavy_atom_Å": -0.2, "bonded_neighbours_Å": {"Cu84": "H219 1.72, 9 Cu at 2.48 to 2.57", "C215": "H220 1.08, H221 1.09, N214 1.33", "H219": "Cu86 1.72, Cu84 1.72, Cu83 1.75"}, "bader_charges_e": {"Cu84": 0.07, "C215": 0.53, "H219": -0.32}, "moments_muB": {"cell": 0.58, "Cu84": 0.0, "C215": 0.29, "H219": 0.0}, "work_function_eV": 2.73, "dipole_e_Å": 1.83}], "positions_Å": {"the reaction's top": "Cu83 -1.45 2.51 12.16; Cu84 0.69 3.75 12.16; Hf193 0.26 3.06 17.98; C194 -1.00 4.56 19.52; C195 -1.42 4.89 18.22; C196 -0.33 5.49 17.54; C197 0.77 5.53 18.44; C198 0.35 4.94 19.66; H199 -1.60 4.07 20.28; H200 -2.40 4.73 17.80; H201 -0.34 5.88 16.53; H202 1.75 5.92 18.23; H203 0.96 4.79 20.54; C204 -0.09 0.62 19.97; N205 -0.61 1.55 19.00; C206 -2.06 1.51 18.93; H207 -0.32 -0.42 19.68; H208 -0.52 0.78 20.96; H209 0.99 0.72 20.05; H210 -2.45 2.24 18.20; H211 -2.53 1.73 19.90; H212 -2.42 0.53 18.61; C213 -0.30 0.85 15.80; N214 -0.30 2.30 16.01; C215 -0.98 2.93 15.06; H216 -1.29 0.51 15.46; H217 -0.05 0.32 16.72; H218 0.42 0.60 15.01; H219 -0.06 2.67 13.31; H220 -1.01 4.02 15.04; H221 -1.77 2.41 14.53; C222 3.24 3.23 19.26; N223 2.20 2.68 18.42; C224 2.65 1.43 17.82; H225 3.43 2.57 20.12; H226 2.97 4.21 19.64; H227 4.18 3.32 18.71; H228 2.89 0.68 18.58; H229 1.89 1.00 17.16; H230 3.54 1.59 17.20"}, "notes_on_the_results": {"doubts": ["Its product has a HfC₁₁H₂₂N₃ with no bond to the face or the layer. Whether that would stay wasn't calculated.", "The search moved inhibitors by up to 2.5 Å across the face, and the energies include that. No barrier to those moves was calculated, so the layer may block more than this shows."]}}, {"sort": "scission of its Hf–NMe₂ bond", "equation": "HfCp(NMe₂)₃ → Hf(C₅H₅)(NMe₂)₂* + NMe₂*", "outcome": "DFT converged a saddle. On the way in between the inhibitors, the potential found no hump that lay above both its own top of the reaction and a level 1.1 eV under the gas.", "doubts": ["Some of these results are doubtful; see the notes after them."], "values": [{"quantity": "energy of the saddle, from the layer and the gas apart", "eV": {"r²SCAN+rVV10": 1.74, "optB88-vdW": 1.43, "rev-vdW-DF2": 1.79}, "agreement": "The slab's 3 methods with dispersion agree on the sign, and span 0.36 eV, or 21% of r²SCAN+rVV10's value."}, {"quantity": "barrier, from the bound precursor to the saddle", "eV": {"r²SCAN+rVV10": 2.51, "optB88-vdW": 2.43, "rev-vdW-DF2": 2.47}, "agreement": "The slab's 3 methods with dispersion span 0.08 eV, or 3% of r²SCAN+rVV10's value."}, {"quantity": "that top less the same reaction's on the clean face, each from its own reactants apart, in its own cell and at its own best site, which needn't be the same one", "eV": {"r²SCAN+rVV10": 2.51, "optB88-vdW": 1.83, "rev-vdW-DF2": 1.99}, "agreement": "The slab's 3 methods with dispersion agree on the sign, and span 0.68 eV, or 27% of r²SCAN+rVV10's value."}, {"quantity": "reaction energy with all the products on the surface, from the layer and the gas apart", "eV": {"r²SCAN+rVV10": 1.6, "optB88-vdW": 1.37, "rev-vdW-DF2": 1.74}, "agreement": "The slab's 3 methods with dispersion agree on the sign, and span 0.37 eV, or 23% of r²SCAN+rVV10's value."}], "states": [{"state": "the reaction's top", "energy_eV": 1.74, "lengths_Å": {"Hf193–N205": 2.77, "N205–Cu82": 2.82}, "height_of_its_Hf_above_the_undisturbed_layer's_highest_heavy_atom_Å": -1.5, "bonded_neighbours_Å": {"Cu82": "9 Cu at 2.46 to 2.56", "Hf193": "N214 2.03, N223 2.05, N205 2.77, H211 2.19, 8 C at 2.44 to 2.87", "N205": "C206 1.42, C204 1.45, Cu94 2.06, Hf193 2.77"}, "bader_charges_e": {"Cu82": 0.01, "Hf193": 2.3, "N205": -1.12}, "work_function_eV": 2.87, "dipole_e_Å": 1.71}, {"state": "the products on the surface", "energy_eV": 1.6, "lengths_Å": {"Hf193–N205": 4.03, "N205–Cu82": 2.05}, "height_of_its_Hf_above_the_undisturbed_layer's_highest_heavy_atom_Å": -0.7, "bonded_neighbours_Å": {"Cu82": "N205 2.05, 9 Cu at 2.49 to 2.65", "Hf193": "N214 1.99, N223 2.01, H212 2.14, C194 2.46, C198 2.46, C197 2.47, C195 2.49, C196 2.52, C215 2.70", "N205": "C206 1.40, C204 1.44, Cu82 2.05, Cu94 2.20"}, "bader_charges_e": {"Cu82": 0.18, "Hf193": 2.2, "N205": -1.13}, "work_function_eV": 2.2, "dipole_e_Å": 2.26}], "notes_on_the_results": {"doubts": ["Its saddle wasn't followed down to the reactants and the products."]}}, {"sort": "an attack at the N that anchors the inhibitor, with a ligand going to the face's Cu", "equation": "[C₁₂H₂₈NSi]* + HfCp(NMe₂)₃ → NMe₂* + [C₁₂H₂₈NSi]Hf(C₅H₅)(NMe₂)₂*", "outcome": "DFT converged a saddle, which in the learned potential leads from the whole precursor to the products. On the way in between the inhibitors, the potential found no hump that lay above both its own top of the reaction and a level 1.1 eV under the gas.", "values": [{"quantity": "energy of the saddle, from the layer and the gas apart", "eV": {"r²SCAN+rVV10": 1.77, "optB88-vdW": 1.53, "rev-vdW-DF2": 1.96}, "agreement": "The slab's 3 methods with dispersion agree on the sign, and span 0.43 eV, or 24% of r²SCAN+rVV10's value."}, {"quantity": "barrier, from the bound precursor to the saddle", "eV": {"r²SCAN+rVV10": 2.54, "optB88-vdW": 2.53, "rev-vdW-DF2": 2.64}, "agreement": "The slab's 3 methods with dispersion span 0.11 eV, or 4% of r²SCAN+rVV10's value."}, {"quantity": "reaction energy with all the products on the surface, from the layer and the gas apart", "eV": {"r²SCAN+rVV10": 0.65, "optB88-vdW": 0.39, "rev-vdW-DF2": 0.79}, "agreement": "The slab's 3 methods with dispersion agree on the sign, and span 0.40 eV, or 62% of r²SCAN+rVV10's value."}], "states": [{"state": "the reaction's top", "energy_eV": 1.77, "lengths_Å": {"Hf193–N185": 2.39, "Hf193–N205": 2.93, "N205–Cu84": 2.29}, "height_of_its_Hf_above_the_undisturbed_layer's_highest_heavy_atom_Å": -1.3, "bonded_neighbours_Å": {"Cu84": "N205 2.29, 9 Cu at 2.50 to 2.83", "N185": "C184 1.48, C186 1.48, Si151 1.85, Hf193 2.39", "Hf193": "N223 2.05, N214 2.07, N185 2.39, C196 2.49, C197 2.50, C195 2.51, C198 2.54, C194 2.55", "N205": "C206 1.45, C204 1.45, Cu84 2.29"}, "bader_charges_e": {"Cu84": 0.17, "N185": -1.46, "Hf193": 2.36, "N205": -1.13}, "work_function_eV": 3.2, "dipole_e_Å": 1.44}, {"state": "the products on the surface", "energy_eV": 0.65, "lengths_Å": {"Hf193–N185": 2.29, "Hf193–N205": 6.02, "N205–Cu84": 2.03}, "height_of_its_Hf_above_the_undisturbed_layer's_highest_heavy_atom_Å": -0.2, "bonded_neighbours_Å": {"Cu84": "N205 2.03, 9 Cu at 2.51 to 2.61", "N185": "C184 1.50, C186 1.50, Si151 1.87, Hf193 2.29", "Hf193": "N214 2.01, N223 2.03, N185 2.29, C197 2.49, C198 2.49, C196 2.52, C194 2.52, C195 2.55", "N205": "C206 1.45, C204 1.46, Cu85 2.01, Cu84 2.03"}, "bader_charges_e": {"Cu84": 0.18, "N185": -1.47, "Hf193": 2.33, "N205": -1.1}, "work_function_eV": 2.31, "dipole_e_Å": 2.18}]}], "not_searched": ["The clean face's reaction HfCp(NMe₂)₃ → Hf(NMe₂)₃* + C₅H₅* wasn't searched here."], "rates": {"celsius": [150, 250, 350], "gas_pressure_Pa": 10, "log10_collisions_with_a_site_per_second": [4.1, 4.1, 4.0], "the_whole_molecule": {"vibrations": "estimated", "entropy_of_adsorption_J_per_mol_K_at_250_C_and_1_bar": -215, "desorption": {"log10_prefactor_per_second_at_250_C": 19.1, "arrhenius_activation_energy_eV_at_250_C": {"r²SCAN+rVV10": 0.65, "optB88-vdW": 0.89}, "log10_rate_constant_per_second": {"r²SCAN+rVV10": [11.3, 12.8, "at once"], "rev-vdW-DF2": [12.3, "at once", "at once"], "optB88-vdW": [8.5, 10.6, 11.9], "spread": [3.8, null, null]}}, "log10_share_of_sites_taken_if_it_did_not_react": {"r²SCAN+rVV10": [-7.2, -8.7, -9.8], "rev-vdW-DF2": [-8.2, -9.6, -10.5], "optB88-vdW": [-4.4, -6.5, -7.9], "spread": [3.8, 3.1, 2.6]}}, "reactions": [{"equation": "HfCp(NMe₂)₃ → C₁₁H₂₂HfN₃* + H*, by C–H scission", "note": "By r²SCAN+rVV10 at 150 °C its H could return within a second, so its rate holds only if that H is carried off.", "vibrations": "estimated", "over_its_transition_state_from_the_bound_molecule": {"log10_prefactor_per_second_at_250_C": 11.9, "arrhenius_activation_energy_eV_at_250_C": {"r²SCAN+rVV10": 1.3, "rev-vdW-DF2": 1.36, "optB88-vdW": 1.34}, "log10_rate_constant_per_second": {"r²SCAN+rVV10": [-3.6, -0.6, 1.4], "rev-vdW-DF2": [-4.3, -1.2, 0.9], "optB88-vdW": [-4.0, -1.0, 1.1], "spread": [0.7, 0.6, 0.5]}}, "log10_reverse_rate_constant_per_second": {"r²SCAN+rVV10": [9.3, 9.9, 10.3], "rev-vdW-DF2": [9.1, 9.7, 10.2], "optB88-vdW": [8.6, 9.4, 9.9], "spread": [0.7, 0.5, 0.4]}, "log10_chance_that_a_colliding_molecule_reacts_before_it_leaves": {"r²SCAN+rVV10": [-14.8, -13.4, -12.4], "rev-vdW-DF2": [-16.6, -14.8, -13.6], "optB88-vdW": [-12.6, -11.6, -10.8], "spread": [4.0, 3.2, 2.8]}, "log10_rate_per_site_per_second_if_it_were_the_only_reaction": {"r²SCAN+rVV10": [-10.7, -9.3, -8.4], "rev-vdW-DF2": [-12.5, -10.7, -9.5], "optB88-vdW": [-8.4, -7.5, -6.8], "spread": [4.1, 3.2, 2.7]}}, {"equation": "HfCp(NMe₂)₃ → Hf(C₅H₅)(NMe₂)₂* + NMe₂*", "note": "By r²SCAN+rVV10 at 150 °C its product mostly falls back, so its rate rests on the assumed further step, and would be higher if that is quicker.", "vibrations": "estimated", "over_its_transition_state_from_the_bound_molecule": {"log10_prefactor_per_second_at_250_C": 11.1, "log10_rate_constant_per_second": {"r²SCAN+rVV10": [-18.5, -12.9, -9.0], "rev-vdW-DF2": [-18.1, -12.6, -8.8], "optB88-vdW": [-17.7, -12.2, -8.4], "spread": [0.8, 0.7, 0.6]}}, "log10_rate_per_site_per_second_if_it_were_the_only_reaction": {"r²SCAN+rVV10": [-34.3, -30.9, -28.5], "rev-vdW-DF2": [-35.9, -32.2, -29.6], "optB88-vdW": [-31.5, -28.6, -26.6], "spread": [4.4, 3.6, 3.0]}}, {"equation": "[C₁₂H₂₈NSi]* + HfCp(NMe₂)₃ → NMe₂* + [C₁₂H₂₈NSi]Hf(C₅H₅)(NMe₂)₂*, where the inhibitor's group is in square brackets", "note": "By r²SCAN+rVV10 at 350 °C its product mostly falls back, so its rate rests on the assumed further step, and would be higher if that is quicker.", "vibrations": "estimated", "over_its_transition_state_from_the_bound_molecule": {"log10_prefactor_per_second_at_250_C": 9.7, "log10_rate_constant_per_second": {"r²SCAN+rVV10": [-20.0, -14.4, -10.5], "rev-vdW-DF2": [-21.2, -15.3, -11.3], "optB88-vdW": [-19.9, -14.3, -10.4], "spread": [1.3, 1.0, 0.9]}}, "log10_rate_per_site_per_second_if_it_were_the_only_reaction": {"r²SCAN+rVV10": [-27.2, -23.5, -22.3], "rev-vdW-DF2": [-29.4, -25.1, -23.5], "optB88-vdW": [-24.3, -21.0, -20.2], "spread": [5.1, 4.1, 3.3]}}]}}, "on_the_layer_with_one_molecule_missing": {"the_layer_alone": {"room_above_the_roomiest_site_Å": 5.2, "work_function_eV": 3.87, "dipole_e_Å": 0.89}, "binding": {"value": {"quantity": "adsorption energy of the whole precursor, which is negative where it binds", "eV": {"r²SCAN+rVV10": -1.43, "optB88-vdW": -1.6, "rev-vdW-DF2": -1.18}, "agreement": "The slab's 3 methods with dispersion agree on the sign, and span 0.42 eV, or 29% of r²SCAN+rVV10's value."}, "held_by": "no bond or hydrogen bond, going by distances", "shortest_distances_Å": {"its H to the face's Cu": 2.23}, "height_of_its_Hf_above_the_undisturbed_layer's_highest_heavy_atom_Å": -0.4, "bader_charge_of_the_bound_molecule_e": -0.03}, "reactions": [{"sort": "scission of one of its C–H bonds", "equation": "HfCp(NMe₂)₃ → C₁₁H₂₂HfN₃* + H*, by C–H scission", "outcome": "DFT converged a saddle, which in the learned potential leads from the whole precursor to the products. On the way in between the inhibitors, the potential found no hump that lay above both its own top of the reaction and a level 1.1 eV under the gas.", "values": [{"quantity": "energy of the saddle, from the layer and the gas apart", "eV": {"r²SCAN+rVV10": -0.72, "optB88-vdW": -0.86, "rev-vdW-DF2": -0.51}, "agreement": "The slab's 3 methods with dispersion agree on the sign, and span 0.35 eV, or 49% of r²SCAN+rVV10's value."}, {"quantity": "barrier, from the bound precursor to the saddle", "eV": {"r²SCAN+rVV10": 0.71, "optB88-vdW": 0.74, "rev-vdW-DF2": 0.67}, "agreement": "The slab's 3 methods with dispersion span 0.07 eV, or 10% of r²SCAN+rVV10's value."}, {"quantity": "that top less the same reaction's on the clean face, each from its own reactants apart, in its own cell and at its own best site, which needn't be the same one", "eV": {"r²SCAN+rVV10": -0.07, "optB88-vdW": -0.33, "rev-vdW-DF2": -0.16}, "agreement": "The slab's 3 methods with dispersion agree on the sign, and span 0.26 eV, about a value near zero."}, {"quantity": "reaction energy with all the products on the surface, from the layer and the gas apart", "eV": {"r²SCAN+rVV10": -1.02, "optB88-vdW": -1.12, "rev-vdW-DF2": -0.76}, "agreement": "The slab's 3 methods with dispersion agree on the sign, and span 0.36 eV, or 35% of r²SCAN+rVV10's value."}], "states": [{"state": "the reaction's top", "energy_eV": -0.72, "lengths_Å": {"C173–H177": 1.84, "H177–Cu100": 1.87, "C173–Cu100": 3.43}, "height_of_its_Hf_above_the_undisturbed_layer's_highest_heavy_atom_Å": -0.2, "bonded_neighbours_Å": {"Cu100": "9 Cu at 2.50 to 2.55", "C173": "H178 1.08, H179 1.09, N172 1.32", "H177": "Cu99 1.73, Cu95 1.79"}, "bader_charges_e": {"Cu100": 0.05, "C173": 0.59, "H177": -0.26}, "work_function_eV": 3.06, "dipole_e_Å": 1.56}, {"state": "the products on the surface", "energy_eV": -1.02, "lengths_Å": {"C173–H177": 3.38, "H177–Cu100": 1.75, "C173–Cu100": 3.58}, "height_of_its_Hf_above_the_undisturbed_layer's_highest_heavy_atom_Å": -0.5, "bonded_neighbours_Å": {"Cu100": "H177 1.75, 9 Cu at 2.49 to 2.56", "C173": "H178 1.08, H179 1.09, N172 1.37, Cu99 2.17", "H177": "Cu96 1.72, Cu95 1.74, Cu100 1.75"}, "bader_charges_e": {"Cu100": 0.09, "C173": 0.36, "H177": -0.32}, "work_function_eV": 3.38, "dipole_e_Å": 1.3}], "positions_Å": {"the reaction's top": "Cu95 -3.64 8.79 12.18; Cu99 -3.62 6.27 12.15; Cu100 -1.47 7.54 12.17; Hf151 -2.09 9.41 16.63; C152 -4.53 9.60 17.01; C153 -4.33 10.13 15.71; C154 -3.57 11.31 15.83; C155 -3.29 11.51 17.20; C156 -3.90 10.46 17.94; H157 -5.07 8.69 17.25; H158 -4.70 9.73 14.77; H159 -3.24 11.91 15.00; H160 -2.71 12.32 17.62; H161 -3.86 10.33 19.01; C162 -0.11 9.07 19.06; N163 -1.29 8.66 18.34; C164 -2.07 7.70 19.09; H165 0.56 8.21 19.26; H166 -0.36 9.51 20.03; H167 0.45 9.81 18.49; H168 -2.97 7.40 18.54; H169 -2.39 8.10 20.07; H170 -1.49 6.78 19.29; C171 -1.21 6.55 15.63; N172 -2.35 7.46 15.66; C173 -3.39 7.05 14.97; H174 -1.54 5.50 15.64; H175 -0.56 6.72 16.49; H176 -0.64 6.70 14.70; H177 -3.01 7.49 13.22; H178 -4.29 7.64 14.95; H179 -3.49 5.99 14.71; C180 -0.25 11.89 15.67; N181 -0.57 10.52 15.95; C182 0.59 9.67 15.72; H183 0.56 12.25 16.33; H184 -1.12 12.54 15.80; H185 0.11 12.02 14.63; H186 0.38 8.62 15.96; H187 0.91 9.71 14.67; H188 1.44 9.98 16.35"}}], "not_searched": ["No further reaction was searched, since in the learned potential the precursor reacts freely with the face itself."], "rates": {"celsius": [150, 250, 350], "gas_pressure_Pa": 10, "log10_collisions_with_a_site_per_second": [4.1, 4.1, 4.0], "the_whole_molecule": {"vibrations": "estimated", "entropy_of_adsorption_J_per_mol_K_at_250_C_and_1_bar": -215, "desorption": {"log10_prefactor_per_second_at_250_C": 19.1, "arrhenius_activation_energy_eV_at_250_C": {"r²SCAN+rVV10": 1.31, "rev-vdW-DF2": 1.06, "optB88-vdW": 1.49}, "log10_rate_constant_per_second": {"r²SCAN+rVV10": [3.4, 6.5, 8.5], "rev-vdW-DF2": [6.4, 8.9, 10.5], "optB88-vdW": [1.3, 4.8, 7.1], "spread": [5.1, 4.1, 3.4]}}, "log10_share_of_sites_taken_if_it_did_not_react": {"r²SCAN+rVV10": [-0.1, -2.4, -4.4], "rev-vdW-DF2": [-2.3, -4.8, -6.5], "optB88-vdW": [0.0, -0.8, -3.0], "spread": [2.3, 4.0, 3.5]}}, "reactions": [{"equation": "HfCp(NMe₂)₃ → C₁₁H₂₂HfN₃* + H*, by C–H scission", "note": "By r²SCAN+rVV10 at 150 °C its H could return within a second, so its rate holds only if that H is carried off.", "vibrations": "estimated", "over_its_transition_state_from_the_bound_molecule": {"log10_prefactor_per_second_at_250_C": 12.7, "arrhenius_activation_energy_eV_at_250_C": {"r²SCAN+rVV10": 0.58, "rev-vdW-DF2": 0.55, "optB88-vdW": 0.61}, "log10_rate_constant_per_second": {"r²SCAN+rVV10": [5.8, 7.1, 8.0], "rev-vdW-DF2": [6.2, 7.5, 8.3], "optB88-vdW": [5.4, 6.8, 7.8], "spread": [0.8, 0.7, 0.5]}}, "log10_reverse_rate_constant_per_second": {"r²SCAN+rVV10": [9.3, 10.1, 10.6], "rev-vdW-DF2": [9.9, 10.6, 11.0], "optB88-vdW": [9.9, 10.5, 11.0], "spread": [0.6, 0.5, 0.4]}, "log10_chance_that_a_colliding_molecule_reacts_before_it_leaves": {"r²SCAN+rVV10": [0.0, -0.1, -0.6], "rev-vdW-DF2": [-0.4, -1.4, -2.2], "optB88-vdW": [0.0, 0.0, -0.1], "spread": [0.4, 1.4, 2.1]}, "log10_rate_per_site_per_second": {"r²SCAN+rVV10": [4.1, 4.0, 3.5], "rev-vdW-DF2": [3.7, 2.7, 1.9], "optB88-vdW": [4.1, 4.1, 4.0], "spread": [0.4, 1.4, 2.1]}}]}}, "run_times": ["annealing of the layer with the learned potential PET-MAD and D3(BJ), 2 runs (150 to 192 atoms): 426 to 781 s each on 16 vCPUs (AMD EPYC, Intel Xeon).", "search for the precursor's poses on the layer with the learned potential PET-MAD and D3(BJ), 2 runs (188 to 230 atoms): 650 to 1,191 s each on 16 vCPUs (AMD EPYC, Intel Xeon).", "search for the precursor's reaction in the layer with the learned potential PET-MAD and D3(BJ), 4 runs (188 to 230 atoms): 2,650 to 5,497 s each on 16 vCPUs (AMD EPYC).", "r²SCAN+rVV10 relaxation of a molecule in the DFT code, with the learned potential PET-MAD choosing the steps (38 atoms): 99 s on 16 vCPUs (AMD EPYC).", "r²SCAN+rVV10 single point of a molecule in the DFT code, with a search for lower electronic states (38 atoms): 65 s on 16 vCPUs (AMD EPYC).", "r²SCAN+rVV10 relaxation, with the learned potential PET-MAD choosing the steps, 17 runs (150 to 230 atoms): 69 to 3,307 s each on 16 vCPUs (AMD EPYC, Intel Xeon).", "anneals by molecular dynamics, and relaxations with a learned potential, and not DFT, 10 runs (188 to 230 atoms): 171 to 257 s each on one shared H100.", "r²SCAN+rVV10 single point, with a search for lower electronic states, 12 runs (150 to 230 atoms): 1,157 to 6,819 s each on 16 vCPUs (AMD EPYC, Intel Xeon).", "r²SCAN+rVV10 search for a saddle in the DFT code, with the learned potential PET-MAD choosing the steps, 8 runs (188 to 230 atoms): 547 to 7,773 s each on 16 vCPUs (AMD EPYC, Intel Xeon).", "r²SCAN+rVV10 relaxation, with the learned potential PET-MAD choosing the steps (230 atoms): 2,208 s on 32 vCPUs (Intel Xeon).", "r²SCAN+rVV10 single point, with a search for lower electronic states (230 atoms): 918 s on 32 vCPUs (AMD EPYC).", "rev-vdW-DF2 single point, with a search for lower electronic states, 6 runs (150 to 230 atoms): 504 to 2,343 s each on 16 vCPUs (AMD EPYC, Intel Xeon).", "optB88-vdW single point, with a search for lower electronic states, 6 runs (150 to 230 atoms): 632 to 3,656 s each on 16 vCPUs (AMD EPYC, Intel Xeon).", "rev-vdW-DF2 single point of a molecule in the DFT code, with a search for lower electronic states (38 atoms): 35 s on 16 vCPUs (AMD EPYC).", "optB88-vdW single point of a molecule in the DFT code, with a search for lower electronic states (38 atoms): 25 s on 16 vCPUs (AMD EPYC).", "a run of the DFT code that needed more memory, 10 runs (188 to 230 atoms): 891 to 3,420 s each on 16 vCPUs (AMD EPYC, Intel Xeon).", "rev-vdW-DF2 single point, with a search for lower electronic states, 6 runs (188 to 230 atoms): 468 to 1,581 s each on 32 vCPUs (AMD EPYC, Intel Xeon).", "optB88-vdW single point, with a search for lower electronic states, 6 runs (188 to 230 atoms): 424 to 1,012 s each on 32 vCPUs (AMD EPYC, Intel Xeon)."]}